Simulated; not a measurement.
{"material": "amorphous ZrO₂", "defect": "Ga in place of Zr", "method": "These results are calculated by density functional theory, in the hybrid HSE06 unless a key names another functional. The film is modelled by 6 periodic cells, with no surface, which were chosen from 12 for a low energy and a wide gap. First the learned potential PET-MAD-S 1.6 quenched them from the melt at about 70 K/ps, with springs to keep hot anions from pairing. r²SCAN then aged each by keeping whichever of over 100 local disturbances lowered it, and r²SCAN+rVV10 relaxed it to zero stress. Plain r²SCAN then relaxed its atoms once more. Each site is a random Zr atom of a cell. The film only relaxes about the defect, and isn't melted or annealed with it, so an impurity that was there during growth may be bonded otherwise. Our plane-wave PAW DFT code relaxed each charge at fixed volume and spin, first in r²SCAN (500 eV) from distorted starts and from the neighbouring charges' structures, and then in HSE06 (450 eV) from the best of those, at Γ. Spin–orbit coupling and zero-point motion are left out. Charged cells have Kumagai and Oba's correction, and vertical levels that of Gake et al., both in our own code, with the film's dielectric constants from perturbation theory in r²SCAN, at Γ in one to three of its cells.", "known_error": "In our tests, mostly on vacancies, H and main-group guests in oxides and nitrides, a site's thermodynamic level in HSE06 moved by 0.05 eV in VASP at the same structures (root mean square), by 0.2 in a cell four times as large, and by 0.2 with 60% more starts, which moved a mean of six sites by 0.1. Most hardly moved, and a few by 1 eV or more. Those starts moved HSE06's vertical levels by 0.4 eV, and formation energies in both HSE06 and r²SCAN by 0.2, apart from two sites in Si₃N₄. Where we compared them, HSE06's gaps of such cells lay from about 1.5 eV under measured ones (SiO₂ and AlN) to about 1 over (Nb₂O₅), so whether a level near an edge is in a real film's gap isn't settled.", "check_against_measurements": "In HSE06, eleven vertical levels in amorphous oxides were 0.9 eV from measured absorption, photoemission and detrapping energies (root mean square), which misses our bar of 0.6, though an absorption also has the attraction that these leave out. The error in a change was 1.2 eV, against 2.1 for predicting none. HSE06's thermodynamic levels in two silicate glasses failed against redox potentials in melts: under 80% of pairs were in order, and changes were worse than predicting none. A melt compensates each charge and these cells don't, and the errors follow the defect's charge, by about 1 eV for each unit.", "definitions": "A level is the Fermi level at which two relaxed charges are equal in energy, whatever barrier lies between them. A vertical level keeps the atoms of its first charge, and has no attraction between electron and hole. Each method's edges are its own highest filled and lowest empty levels of the same cell with nothing added. They can be tail states, and they and the film's own traps can lie on the miscoordinated atoms that a fast quench leaves. U is the level at which a charge gains an electron less that at which it loses one. It is given only at sites where every carrier is on or beside the defect, and the spin on the Ga changes in both steps with no bond between anions made or broken, so its mean needn't be the difference of the mean levels. A carrier counts as spread if under about half of it lies in a sphere of 15 atoms' volume. So small a cell can't hold a shallow, hydrogen-like state. A state with no unpaired electron is spin-restricted. Each method has its own state of each charge, which is the lowest that it found, except that one with a spread carrier has to be 0.7 eV lower to count, and one with a carrier trapped elsewhere 0.5 eV. Charges that weren't tried can be lower, as the film itself can trap further carriers. A bond is any contact within 0.45 Å of the covalent radii's sum that no third atom bridges at over 80°. Formation energies have the Fermi level at the method's own valence edge, and exchange atoms with α-Ga and ω-Zr. They leave out what the glass itself gained, where undoing the defect shows a gain. If the Ga held all the change, its formal valence would be the charge plus 4. An atom's spin or share is that in its Voronoi cell.", "charges_tried": ["0", "−1", "−2", "−3"], "site": "1 of 6", "place_angstrom": [7.76, 9.18, 0.33], "bonds_of_the_Zr_that_was_there_in_r2scan": "O at 2.03, O at 2.08, O at 2.08, O at 2.10, O at 2.15, O at 2.17 Å", "the_host_cells_atoms_by_number_of_bonds_in_r2scan": {"O": {"2": 1, "3": 48, "4": 23}, "Zr": {"5": 1, "6": 12, "7": 23}}, "structure_before_relaxing_made_from_the_r2scan_host": {"lattice_angstrom": [[10.781, -0.243, 0.271], [-0.239, 11.402, 0.036], [0.272, 0.034, 10.858]], "positions_angstrom": {"O1": [11.08, 0.84, 10.55], "O2": [0.97, 1.37, 7.25], "O3": [10.12, 6.13, 8.56], "O4": [5.57, 4.63, 1.1], "O5": [1.54, 9.35, 1.35], "O6": [9.0, 8.12, 9.72], "O7": [5.75, 11.24, 7.45], "O8": [2.54, 5.81, 5.42], "O9": [9.94, 6.13, 0.72], "O10": [10.01, 3.56, 1.99], "O11": [0.52, 10.02, 9.43], "O12": [8.1, 4.27, 5.64], "O13": [11.04, 8.69, 3.85], "O14": [5.45, 4.95, 3.89], "O15": [10.36, 9.97, 7.36], "O16": [4.99, 7.62, 0.93], "O17": [-0.52, 7.84, 6.15], "O18": [5.62, 1.86, 1.36], "O19": [8.41, 4.07, 10.84], "O20": [6.07, 11.73, 3.92], "O21": [2.15, 5.17, 8.2], "O22": [10.06, 2.67, 4.63], "O23": [7.68, 6.67, 6.72], "O24": [0.89, 3.88, 10.21], "O25": [4.41, 1.62, 6.08], "O26": [2.54, 5.73, 0.32], "O27": [3.29, 10.88, 4.7], "O28": [9.12, -0.2, 4.6], "O29": [1.23, 0.35, 2.14], "O30": [2.76, -0.11, 10.47], "O31": [3.28, 3.02, 0.6], "O32": [5.83, 7.79, 3.59], "O33": [5.27, 1.02, 9.83], "O34": [-0.43, 5.56, 4.37], "O35": [0.93, 6.89, 2.11], "O36": [8.14, 5.87, 2.97], "O37": [4.39, 6.22, 8.71], "O38": [1.71, 8.08, 8.19], "O39": [9.53, 9.22, 1.45], "O40": [6.79, 6.54, 9.44], "O41": [3.18, 8.34, 5.77], "O42": [7.19, 1.91, 5.92], "O43": [7.02, 2.24, 8.62], "O44": [8.09, 4.61, 8.17], "O45": [1.83, 4.36, 2.76], "O46": [7.95, 9.43, 6.35], "O47": [5.34, 3.95, 9.29], "O48": [3.11, 2.7, 8.68], "O49": [8.62, 0.52, 7.54], "O50": [9.14, 12.41, 2.06], "O51": [3.34, 8.42, 10.37], "O52": [5.46, 3.86, 6.73], "O53": [7.6, 7.27, 0.99], "O54": [1.35, 13.51, 4.16], "O55": [4.26, 8.84, 8.1], "O56": [7.71, 1.47, 0.09], "O57": [8.6, 8.17, 4.15], "O58": [2.2, 3.26, 6.22], "O59": [4.01, -0.4, 2.04], "O60": [6.9, -1.09, 1.78], "O61": [2.76, 11.06, 7.49], "O62": [4.19, 2.66, 3.62], "O63": [8.66, 10.75, 9.94], "O64": [9.89, 2.33, 8.91], "O65": [3.8, 6.16, 2.57], "O66": [6.35, 9.64, 9.93], "O67": [5.17, 6.74, 6.21], "O68": [7.3, 2.79, 3.3], "O69": [0.91, -0.24, 4.74], "O70": [3.38, 8.62, 3.16], "O71": [10.54, 3.9, 6.92], "O72": [5.75, 9.67, 5.21], "Zr73": [6.19, 6.28, 2.16], "Zr74": [4.95, 2.17, 7.93], "Zr75": [7.16, 0.15, 9.12], "Zr76": [3.02, 6.83, 7.28], "Zr77": [8.75, 6.02, 10.06], "Zr78": [9.77, 7.43, 2.54], "Zr79": [0.27, 10.77, 0.55], "Zr80": [10.62, 0.96, 3.77], "Zr81": [2.57, 9.82, 9.11], "Zr82": [2.13, -1.22, 3.24], "Zr83": [5.73, 3.05, 4.8], "Zr84": [5.13, 9.99, 3.16], "Zr85": [10.4, 0.12, 8.64], "Zr86": [6.22, 5.5, 7.68], "Zr87": [3.86, 4.08, 2.33], "Zr88": [1.07, 3.33, 8.03], "Zr89": [9.64, 2.4, 0.26], "Zr90": [5.27, 7.92, 9.79], "Zr91": [7.38, -0.11, 5.74], "Zr92": [3.96, 6.89, 4.46], "Zr93": [7.01, 7.96, 5.35], "Zr94": [8.51, 2.8, 7.26], "Zr95": [2.76, 7.63, 1.37], "Zr96": [10.51, 8.19, 8.39], "Zr97": [3.4, 4.5, 9.7], "Zr98": [1.14, 4.1, 4.72], "Zr99": [0.68, 5.1, 1.08], "Zr100": [4.07, 1.07, 11.47], "Zr101": [4.12, 10.05, 6.43], "Zr102": [8.82, 4.11, 3.72], "Zr103": [6.63, 3.13, 10.69], "Zr104": [2.4, 1.22, 5.74], "Zr105": [7.3, 1.0, 2.21], "Zr106": [9.49, 5.68, 6.56], "Zr107": [9.9, 9.42, 5.4], "Ga108": [7.76, 9.18, 0.33]}}, "gap_in_hse06_ev": 5.28, "gap_in_r2scan_ev": 4.11, "levels": [{"charges": "0/−1", "above_valence_edge_in_hse06_ev": 0.85, "below_conduction_edge_in_hse06_ev": 4.43, "above_valence_edge_in_r2scan_ev": 0.22, "notes_on_hse06": ["Here the spin changes on the atoms beside the Ga, and hardly on the Ga itself."]}, {"charges": "−1/−2", "above_valence_edge_in_hse06_ev": 5.24, "below_conduction_edge_in_hse06_ev": 0.04, "above_valence_edge_in_r2scan_ev": 4.43}, {"charges": "−2/−3", "above_valence_edge_in_hse06_ev": 3.92, "below_conduction_edge_in_hse06_ev": 1.36, "above_valence_edge_in_r2scan_ev": 3.13}, {"charges": "−1/−3", "above_valence_edge_in_hse06_ev": 4.58, "below_conduction_edge_in_hse06_ev": 0.7, "above_valence_edge_in_r2scan_ev": 3.78}], "vertical_levels": [{"from_charge": "0", "to_charge": "−1", "above_valence_edge_in_hse06_ev": 2.65, "below_conduction_edge_in_hse06_ev": 2.63}, {"from_charge": "−2", "to_charge": "−1", "above_valence_edge_in_hse06_ev": 3.33, "below_conduction_edge_in_hse06_ev": 1.95}, {"from_charge": "−3", "to_charge": "−2", "above_valence_edge_in_hse06_ev": 2.17, "below_conduction_edge_in_hse06_ev": 3.11}], "u_by_charge_in_hse06_ev": {"−2": -1.32}, "states_in_hse06": [{"charge": "0", "unpaired_electrons": 1, "carriers": "on or beside the defect", "lowest_of_the_charges_tried_at_fermi_levels": "below 0.85 eV", "formation_energy_in_r2scan_ev": 6.98, "bonds_of_the_added_Ga": "O at 1.89, O at 1.91, O at 1.96, O at 2.00, O at 2.00 Å", "atoms_with_most_spin": [{"atom": "O53", "spin": 0.65, "from_the_added_atom_angstrom": 2.0, "bonds": "Ga at 2.00, Zr at 2.14, Zr at 2.60 Å"}, {"atom": "O16", "spin": 0.3, "from_the_added_atom_angstrom": 3.4, "bonds": "Zr at 2.02, Zr at 2.11, Zr at 2.46 Å"}], "other_minima": [{"uncorrected_energy_over_this_in_hse06_ev": -0.28, "unpaired_electrons": 1, "carriers": "some trapped elsewhere in the film"}, {"uncorrected_energy_over_this_in_hse06_ev": 0.17, "unpaired_electrons": 1}, {"uncorrected_energy_over_this_in_hse06_ev": 0.34, "unpaired_electrons": 1}], "unpaired_electrons_tried_in_either_method": [1], "starts": {"HSE06": 4, "r²SCAN": 10}, "largest_force_ev_per_angstrom": 0.034, "relaxed_positions_of_atoms_that_moved_over_0.15_angstrom": {"O16": [5.14, 7.48, 0.9], "O39": [9.42, 9.17, 1.35], "O51": [3.5, 8.49, 10.47], "O53": [7.33, 7.43, 0.9], "O66": [6.49, 9.6, 9.97], "Ga108": [7.92, 9.15, 0.07]}}, {"charge": "−1", "unpaired_electrons": 0, "lowest_of_the_charges_tried_at_fermi_levels": "above 0.85 eV and below 4.58 eV", "formation_energy_in_r2scan_ev": 7.2, "correction_included_in_hse06_ev": 0.21, "bonds_of_the_added_Ga": "O at 1.89, O at 1.94, O at 1.94, O at 1.98, O at 2.01 Å", "unpaired_electrons_tried_in_either_method": [0], "starts": {"HSE06": 1, "r²SCAN": 10}, "largest_force_ev_per_angstrom": 0.024, "relaxed_positions_of_atoms_that_moved_over_0.15_angstrom": {"O39": [9.47, 9.25, 1.3], "O53": [7.63, 7.47, 1.07], "O60": [6.78, -0.98, 1.83], "O66": [6.47, 9.58, 10.0], "Zr78": [9.63, 7.49, 2.38], "Ga108": [7.92, 9.11, 0.08]}}, {"charge": "−2", "unpaired_electrons": 1, "carriers": "on or beside the defect", "formation_energy_in_r2scan_ev": 11.64, "correction_included_in_hse06_ev": 0.54, "bonds_of_the_added_Ga": "O at 1.89, O at 1.97, O at 2.00, O at 2.02 Å", "atoms_with_most_spin": [{"atom": "Ga108", "spin": 0.42}, {"atom": "Zr90", "spin": 0.12, "from_the_added_atom_angstrom": 3.2, "bonds": "O at 1.98, O at 1.99, O at 2.10, O at 2.10, O at 2.28, O at 2.36 Å"}], "other_minima": [{"uncorrected_energy_over_this_in_hse06_ev": -0.27, "unpaired_electrons": 1, "carriers": "some trapped elsewhere in the film"}], "unpaired_electrons_tried_in_either_method": [1], "starts": {"HSE06": 2, "r²SCAN": 11}, "largest_force_ev_per_angstrom": 0.017, "relaxed_positions_of_atoms_that_moved_over_0.15_angstrom": {"O1": [10.92, 0.74, 10.6], "O6": [9.15, 8.03, 9.69], "O20": [6.02, 11.85, 4.01], "O33": [5.26, 1.26, 9.85], "O53": [7.74, 7.22, 1.06], "O59": [3.91, -0.29, 2.1], "O60": [6.75, -0.96, 1.89], "O63": [8.52, 10.62, 9.8], "O66": [5.8, 10.02, 9.87], "Zr78": [9.66, 7.42, 2.41], "Zr90": [5.41, 8.08, 9.88], "Ga108": [7.94, 9.01, 0.13]}}, {"charge": "−3", "unpaired_electrons": 0, "carriers": "on or beside the defect", "lowest_of_the_charges_tried_at_fermi_levels": "above 4.58 eV", "formation_energy_in_r2scan_ev": 14.77, "correction_included_in_hse06_ev": 1.01, "bonds_of_the_added_Ga": "O at 1.90, O at 2.00, O at 2.11, Zr at 2.97 Å", "other_minima": [{"uncorrected_energy_over_this_in_hse06_ev": 0.91, "unpaired_electrons": 2, "carriers": "some trapped elsewhere in the film"}], "unpaired_electrons_tried_in_either_method": [0, 2], "starts": {"HSE06": 2, "r²SCAN": 33}, "largest_force_ev_per_angstrom": 0.039, "relaxed_positions_of_atoms_that_moved_over_0.15_angstrom": {"O1": [10.76, 0.65, 10.56], "O2": [1.14, 1.36, 7.39], "O6": [9.17, 8.05, 9.67], "O9": [9.94, 6.03, 0.61], "O13": [10.95, 8.74, 3.7], "O20": [6.01, 11.89, 4.09], "O28": [9.03, -0.28, 4.43], "O29": [1.05, 0.28, 2.11], "O30": [2.69, 0.03, 10.48], "O33": [5.23, 1.38, 9.9], "O35": [0.83, 6.89, 1.98], "O39": [9.41, 9.17, 1.25], "O40": [6.87, 6.71, 9.37], "O42": [6.97, 1.96, 6.11], "O43": [7.13, 2.14, 8.67], "O47": [5.49, 4.01, 9.26], "O48": [3.23, 2.81, 8.65], "O49": [9.07, 0.82, 6.91], "O50": [9.06, 12.53, 2.14], "O51": [3.26, 8.16, 10.31], "O55": [4.33, 8.7, 8.03], "O59": [3.83, -0.25, 2.17], "O60": [6.62, -0.9, 1.92], "O63": [8.38, 10.79, 9.24], "O66": [4.94, 10.14, 10.0], "Zr74": [5.13, 2.27, 7.88], "Zr75": [6.77, -0.08, 9.47], "Zr78": [9.61, 7.43, 2.35], "Zr79": [0.19, 10.65, 0.47], "Zr81": [2.77, 9.84, 9.26], "Zr84": [5.0, 10.14, 3.28], "Zr85": [10.31, 0.14, 8.51], "Zr90": [5.33, 8.06, 9.89], "Ga108": [7.72, 8.9, 0.01]}}]}